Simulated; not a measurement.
{"formula": "Sr3AcV2O8", "space_group": "C2", "property": "Bader charges", "method": {"name": "r²SCAN+U (U = 1 eV on V), with Bader's analysis of the density", "program": "our DFT code", "known_error": "In our tests on over 100 crystals, our DFT code's and VASP's mean charges of an element differed by 0.01 e in the median, and by about 0.3 e at most, in perchlorates, where our DFT code's match a calculation with all the electrons."}, "notes": ["Sites are numbered by element in the order of the structure's list, and are given only where an element's atoms differ by 0.05 e or more.", "A Bader charge is not an oxidation state: in a salt it's usually smaller, and in an alloy it also counts how the atoms share the space.", "Our own script averages the atoms' charges, and gives any maximum of the density on a bond between two like atoms of a non-metal or metalloid to those atoms.", "The values leave out spin–orbit coupling.", "The remaining notes are on the crystal's structure and ground state.", "The crystal's structure is within 0.1 Å of space group Amm2.", "In our tests on oxides, the gap in r²SCAN with a U missed measured ones by 0.5 eV on average, and was about as often too wide as too narrow.", "r²SCAN+U can choose the wrong magnetic order, or give one to a crystal that really has none.", "With a U, an order of the d orbitals can distort a crystal far more than it really does."], "caution": "The crystal's structure or ground state is in some doubt; see the notes after the results.", "structure": {"cell": {"a": 5.481, "b": 12.747, "c": 5.468, "beta": 90.34}, "sites": [["Sr", "2a", 0, 0, 0], ["Sr", "2a", 0, 0.2856, 0], ["Sr", "2b", 0, 0.4978, 0.5], ["Ac", "2b", 0, 0.7864, 0.5], ["V", "2a", 0, 0.6366, 0], ["V", "2b", 0, 0.1396, 0.5], ["O", "2a", 0, 0.482, 0], ["O", "2a", 0, 0.8042, 0], ["O", "2b", 0, 0.3021, 0.5], ["O", "2b", 0, 0.9796, 0.5], ["O", "4c", 0.2396, 0.6425, 0.2407], ["O", "4c", 0.2497, 0.6418, 0.7462]], "relaxed_in": "r²SCAN+U (U = 1 eV on V)", "starting_structure": "a guess, made by putting other elements into another crystal's structure, and relaxing or resizing it with learned potentials"}, "values": {"mean_charges_e": {"Sr": 1.59, "Ac": 2.22, "V": 2.05, "O": -1.39}, "charges_of_unlike_sites_e": {"V1": 2.14, "V2": 1.96, "O1": -1.41, "O2": -1.45, "O3": -1.45, "O4": -1.44, "O5": -1.32, "O6": -1.35}, "mean_basin_volumes_Å3": {"Sr": 16.1, "Ac": 20.8, "V": 7.1, "O": 13.4}}, "ground_state": {"method": "r²SCAN+U", "program": "our DFT code", "energy_above_hull_meV_per_atom": 0, "magnetic_order": "antiferromagnetic", "kind_of_order_is_decided_in_this_method": false}, "notes_on_the_results": {"notes": ["The remaining notes are on the crystal's structure and ground state.", "The crystal's relaxation began in space group Amm2 with 14 atoms in the primitive cell, and didn't keep that symmetry.", "The magnetic order is undecided, since the lowest states are too close to rank with confidence."]}, "run_times": {"this_property": ["Our DFT code, r²SCAN+U single point with Bader charges (28 atoms, 168 k-points, spin-polarised): 6.4 min on 16 vCPUs (Intel Xeon)."]}}